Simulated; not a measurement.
{"formula": "Y6CuAg5", "space_group": "Immm", "property": "orbital make-up of the electronic states", "method": {"name": "r²SCAN, with Löwdin's projections of the states", "program": "our DFT code", "known_error": "In our tests on 61 crystals, our DFT code and VASP agreed within 0.05 eV on a centre and 1 point on a share nine times in ten, but another choice of orbitals often changes a share by 10 to 60% of itself, and typically moves a centre by 0.1 eV, or by 0.3 for an early metal's d and 0.7 for a metal's p."}, "notes": ["Our DFT code projects the states on free atoms' orbitals, made orthogonal by Löwdin's method, and our own script averages over energy, so counts and shares are approximate.", "A shell's centre is the mean energy of the middle 80% of its filled states, over all its element's atoms, and its marks are the means around their 10% and 90% points. Its count includes its share of the bonds, so a formally empty shell has one too.", "Energies are from the Fermi level, and states are counted down to −12 eV, or −17 for Y 4d. A shell may have gaps between its marks, so its centre is a mean and needn't be a level. Weight in a distant band can pull a mark far out, and the centre too.", "Densities of states are of both spins, and are converged to about 5%, except beside narrow peaks and in dips. Those at the Fermi level are averaged over about 0.1 eV, so beside a steep edge they take in its tail.", "The rest of the states lies in shells that aren't named, such as most elements' outer s, or in no orbital, as between the atoms. Most metals' empty p shells aren't projected on, so their neighbours' counts and shares take in part of that weight.", "The d shell of Y is wide enough to take in part of the neighbours' states, so its weight in the filled states and at the Fermi level can be too high."], "values": {"filled_shells": {"Y 4d": {"electrons_per_atom": 2.2, "centre_eV": -1.89, "lower_mark_eV": -5.1, "upper_mark_eV": -0.3}, "Cu 3d": {"electrons_per_atom": 9.7, "centre_eV": -3.01, "lower_mark_eV": -3.3, "upper_mark_eV": -2.6}, "Ag 4d": {"electrons_per_atom": 9.7, "centre_eV": -5.26, "lower_mark_eV": -5.6, "upper_mark_eV": -4.8}}, "states_at_the_fermi_level_per_eV_per_atom": 0.56, "mean_states_per_eV_per_atom_in_ranges_from_the_fermi_level": {"−1.5 to 0 eV": 0.59, "−0.3 to 0 eV": 0.58, "0 to 0.3 eV": 0.58, "0 to 1.5 eV": 0.81}, "shares_at_the_fermi_level_percent": {"Y 4d": 68, "Ag 4d": 4, "Cu 3d": 1, "the rest": 27}, "states_at_the_fermi_level_per_eV_per_atom_of_its_element": {"Y 4d": 0.76, "Cu 3d": 0.089, "Ag 4d": 0.054}}, "structure": {"cell": {"a": 5.095, "b": 7.197, "c": 15.271}, "sites": [["Y", "4g", 0, 0.2423, 0], ["Y", "8l", 0, 0.2539, 0.3365], ["Cu", "2b", 0, 0.5, 0.5], ["Ag", "2c", 0.5, 0.5, 0], ["Ag", "4i", 0, 0, 0.1701], ["Ag", "4j", 0.5, 0, 0.3328]], "relaxed_in": "r²SCAN", "starting_structure": "a calculated one from the Alexandria database"}, "ground_state": {"method": "r²SCAN", "program": "our DFT code", "energy_above_hull_meV_per_atom": 8, "magnetic_order": "none"}, "notes_on_the_results": {"notes": ["Within 1.5 eV of the Fermi level the density of states, per eV and atom and averaged over about 0.1 eV, is highest (2.06) at +0.65 eV. It stays above half of that from +0.43 to +0.83 eV. Within 1.5 eV of the Fermi level it is lowest (0.11) at +1.10 eV."]}, "run_times": {"this_property": ["Our DFT code, r²SCAN single point with density of states (12 atoms, 8×8×8 k-mesh, 14×14×14 k-mesh for the density of states): 74 s on 16 vCPUs (AMD EPYC)."]}}